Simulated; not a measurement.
{"step": "Al(CH3)F2* → Al(CH3)F* + F*", "face": "RuAl(110)", "about": "Part of a network of reactions for the thermal atomic layer deposition of RuAl on itself. The slab was cut from the crystal at rev-vdW-DF2's lattice (a = 2.993 Å), and is 6.3 Å thick, with its lowest 50% of atoms held and Al and Ru outermost. In rev-vdW-DF2 its surface energy is 42% above that of the lowest face that was tried, (100), at chemical potentials midway between those of the film's equilibria with its two neighbouring solids. In rev-vdW-DF2's tests of this slab with Cl, CO and an adatom, a finer k-mesh than the energies' moved an energy of adsorption by up to 0.007 eV (0.4%), a wider cell (where the site was the same) by 0.01 eV (0.6%), and more held layers by 0.05 eV (2.7%), where the percentages are of those energies' mean size. The clean slab has no moment in rev-vdW-DF2, but r²SCAN+rVV10 has a magnetic state that is 1 meV an atom lower, which isn't used.", "method": "Plane-wave PAW DFT in our DFT code. rev-vdW-DF2 made the structures and vibrations, from starts that learned potentials proposed, and r²SCAN+rVV10, optB88-vdW and RPBE are single points on those structures. optB88-vdW is close kin to rev-vdW-DF2, so their agreement shows little, and RPBE has no dispersion, so it binds large fragments too weakly. A star marks what is adsorbed. Each fragment is alone in its cell on a clean face, where a film that grows is crowded and rough. Energies are electronic, with no zero-point energy unless they say so. The slab is Al32Ru32, with its lowest 32 atoms held, in a cell of 1.01 nm² by 25 Å, with a dipole correction. Its k-mesh is 2×2 shifted for structures and 3×3 for energies, which are extrapolated from a Gaussian smearing of 0.2 eV. Each energy had a search for lower electronic states. rev-vdW-DF2's also tested for a magnet, and the other methods have spin only where it found one. Wavenumbers are with the slab held still, so by the reduced mass the stretch of a bond to one of its atoms is too low, by up to about half where that atom is much the lighter. Reactants and products are each at their lowest found, and apart, from runs that aren't among those timed here. Free molecules and solids were relaxed in rev-vdW-DF2 too, in cells and meshes of their own, and each method has one cutoff for them and the slab. Atoms count as bonded within 1.22 times the sum of their covalent radii plus 0.1 Å, and hollows of different stacking aren't told apart.", "search": "The learned potential PET-MAD began 18 scans and 40 guesses with the bonds half made, and refined the lowest, which it also tried at 24 other places. Another learned potential climbed from 32 copies of the lowest tops. DFT tried 4 of the lowest paths, and a lower one may exist. Moves between sites and conformers are taken to be faster than the step. One calculator jumped between all these structures, which is the likely cause of any warning on its trajectory's energy.", "known_errors": ["Against 15 barriers of small molecules on Ru, Rh, Ir and NiAl, derived from measurements (three are those of functionals that match molecular beams, one of them RPBE), the mean absolute error was 0.41 eV (46% of the mean size) in rev-vdW-DF2, 0.50 (55%) in r²SCAN+rVV10, 0.35 (39%) in optB88-vdW and 0.16 (18%) in RPBE. On average rev-vdW-DF2 put the 7 from the gas 0.56 eV (77%) too low, the 5 splittings on the surface 0.29 eV (31%) too low and the 3 recombinations 0.28 eV (22%) too high. In rev-vdW-DF2, 29 differences between them of over 0.2 eV (0.87 on average) were 58% off, and 86% had the right sign. So rev-vdW-DF2 missed our pass mark (0.2 eV and 25%, with differences under 50% off and 85% right in sign). RPBE met it. Trends between faces are barely tested. No measured case had a halogen, a precursor or a large ligand, or was on Mo or a silicide.", "In all 26 whole reactions that were checked against tabulated enthalpies (of metal halides, carbonyls and RuO₄), all four methods put the way from the gaseous precursor to the film too far uphill, by a mean 1.6 to 1.9 eV a molecule (47% to 57% of the mean size). Their spread doesn't show this error, and how it's shared among the steps is unknown.", "A random 162 steps were searched again on PET-MAD alone, about three times as hard and from another seed. In rev-vdW-DF2 its top was over 0.1 eV lower (about 14% of a typical barrier) in 24, and that much higher in 11. Only 10 of the lower ones were converged saddles that lead to the products, and those were at most 0.5 eV lower.", "As a test of the program alone, VASP made r²SCAN+rVV10 single points on the same structures for 1099 steps of smaller fragments without spin. Its barriers differed from our DFT code's by a mean 0.004 eV (0.6% of their mean size), and by at most 0.03."], "outcome": "The top is a saddle that was converged on DFT's forces, with a negative curvature along its mode. DFT relaxations from its two sides gave the structures before and after it. Those could stop at 0.05 eV/Å, so either may be a shelf and no true minimum.", "top_above_the_reactants_eV": {"rev-vdW-DF2": 0.5, "r²SCAN+rVV10": 0.45, "optB88-vdW": 0.52, "RPBE": 0.52, "range": "0.07 eV, 14% of their mean size (0.07 eV without RPBE)"}, "top_above_the_free_molecule_eV": {"rev-vdW-DF2": -1.19, "r²SCAN+rVV10": -1.55, "optB88-vdW": -1.16, "RPBE": -0.29, "range": "1.26 eV, 120% of their mean size (0.39 eV without RPBE)", "signs": "agree"}, "reaction_energy_eV": {"rev-vdW-DF2": 0.57, "r²SCAN+rVV10": 0.61, "optB88-vdW": 0.59, "RPBE": 0.59, "range": "0.04 eV, 7% of their mean size (0.04 eV without RPBE)", "signs": "agree"}, "rates": {"about": "By transition-state theory, at kT/h over the highest in free energy of the top and the two sides, with no tunnelling, diffusion or count of equivalent paths. Where two fragments meet, a constant is per site, and is to be multiplied by both coverages. The adsorbate's atoms vibrate harmonically on a rigid slab, with imaginary modes and those under 50 cm⁻¹ raised to that, which understates the entropy of what is loosely bound.", "°C": [200, 300, 400], "forward": {"rev-vdW-DF2_zero_point_change_to_the_top_eV": -0.03, "rev-vdW-DF2_prefactor_over_the_top_at_300_°C_per_s": "1.4e+13", "log10_rate_constant_per_s": {"rev-vdW-DF2": [8.0, 8.9, 9.6], "r²SCAN+rVV10": [7.5, 8.7, 9.6], "optB88-vdW": [7.8, 8.9, 9.5], "RPBE": [7.7, 8.8, 9.5], "range": [0.5, 0.2, 0.1], "range_without_RPBE": [0.5, 0.2, 0.1]}}, "backward": {"rev-vdW-DF2_zero_point_change_to_the_top_eV": 0.0, "rev-vdW-DF2_prefactor_over_the_top_at_300_°C_per_s": "2.3e+12", "log10_rate_constant_per_s": {"rev-vdW-DF2": [13.0, 12.9, 12.8], "r²SCAN+rVV10": [13.0, 13.1, 13.1], "optB88-vdW": [13.0, 13.0, 12.9], "RPBE": [13.0, 13.0, 12.9], "range": [0.0, 0.2, 0.3], "range_without_RPBE": [0.0, 0.2, 0.3]}}, "from_the_gas": {"about": "Of an ideal gas that is trapped at every collision, and then either leaves or takes this step, on 15 sites a nm².", "collisions_per_site_and_s_at_10_Pa": [9000.0, 8200.0, 7600.0], "log10_chance_per_collision": {"rev-vdW-DF2": [0.0, 0.0, 0.0], "r²SCAN+rVV10": [0.0, 0.0, 0.0], "optB88-vdW": [0.0, 0.0, 0.0], "RPBE": [-1.9, -2.2, -2.4], "range": [1.9, 2.2, 2.4], "range_without_RPBE": [0.0, 0.0, 0.0]}}}, "in_rev-vdW-DF2": {"apart": {"Al(CH3)F2*": "Al to 2 Al and 2 Ru; C to 1 Ru; F to 1 Al", "Al(CH3)F*": "Al to 2 Al and 2 Ru; C to 1 Ru", "F*": "F to 2 Al"}, "along_the_path": {"before": {"eV_against_the_top_on_the_structures_mesh": -0.51, "parting_Al1–F6_Å": 1.81, "bonded": "Al to 2 Al and 2 Ru; C to 1 Ru; F to 1 Al"}, "top": {"eV_against_the_top_on_the_structures_mesh": 0.0, "parting_Al1–F6_Å": 2.89, "bonded": "Al to 2 Al and 2 Ru; C to 1 Ru; F to 1 Al"}, "after": {"eV_against_the_top_on_the_structures_mesh": 0.0, "parting_Al1–F6_Å": 3.01, "bonded": "Al to 2 Al and 2 Ru; C to 1 Ru; F to 1 Al"}}, "at_the_top": {"bonds_to_the_slab_Å": {"Al1–Ru(s)": [2.47, 2.48], "Al1–Al(s)": [2.81, 2.86], "C2–Ru(s)": [2.36], "F6–Al(s)": [1.78]}, "own_bonds_Å": {"Al1–C2": 2.14, "C2–H3": 1.1, "C2–H4": 1.1, "C2–H5": 1.11, "Al1–F7": 1.67}, "bader_charge_e": -0.19, "bader_charges_e": {"Al1": 2.02, "C2": -0.58, "H3": 0.03, "H4": 0.04, "H5": 0.03, "F6": -0.86, "F7": -0.87}, "work_function_eV": {"clean": 4.91, "with_it": 5.34}, "d_band_centre_of_the_bonded_atoms_when_clean_eV": -0.83, "largest_move_of_a_slab_atom_Å": 0.19, "wavenumbers_cm-1": "10i 60 71 85 105 160 174 193 215 288 401 440 527 699 805 1180 1384 1400 2905 2976 2984", "structure_Å": "Al1 0.00 0.00 1.95; C2 1.36 1.58 2.45; H3 0.58 2.01 3.11; H4 2.06 2.40 2.26; H5 1.93 0.83 3.02; F6 2.45 -1.51 1.61; F7 -0.51 -0.39 3.49; Al(s) -1.64 1.25 -0.04; Al(s) 1.72 -1.11 0.03; Ru(s) -0.86 -1.26 -0.01; Ru(s) 0.97 1.36 0.13"}}, "notes": ["No barrier was sought between the gas and its adsorbed state.", "In rev-vdW-DF2, r²SCAN+rVV10, optB88-vdW, RPBE the top lies below the reactants or the products, so the barrier is only the rise to the higher of those."], "run_times": ["a search for a fragment's poses with the learned potential PET-MAD (71 atoms): 452 s on 16 vCPUs (AMD EPYC).", "a search for a step's saddles with the learned potential PET-MAD (71 atoms): 399 s on 16 vCPUs (AMD EPYC).", "rev-vdW-DF2 search for a saddle and its ends in our DFT code, with the learned potential PET-MAD choosing the steps, 2 runs (71 atoms): 426 to 449 s each on 16 vCPUs (AMD EPYC, Intel Xeon).", "rev-vdW-DF2 relaxation of a slab in our DFT code (64 atoms): 22 s on 16 vCPUs (AMD EPYC).", "rev-vdW-DF2 single point on a slab in our DFT code, with a search for lower electronic states, 3 runs (64 to 71 atoms): 15 to 615 s each on 16 vCPUs (AMD EPYC, Intel Xeon).", "r²SCAN+rVV10 single point on a slab in our DFT code, with a search for lower electronic states, 2 runs (64 to 71 atoms): 145 to 202 s each on 16 vCPUs (AMD EPYC, Intel Xeon).", "optB88-vdW single point on a slab in our DFT code, with a search for lower electronic states, 2 runs (64 to 71 atoms): 29 to 56 s each on 16 vCPUs (AMD EPYC).", "RPBE single point on a slab in our DFT code, with a search for lower electronic states, 2 runs (64 to 71 atoms): 24 to 36 s each on 16 vCPUs (AMD EPYC).", "searches for saddles and their ends with a learned potential, and not DFT (71 atoms): 31 s on one shared H100.", "rev-vdW-DF2 force constants of an adsorbate by finite differences in our DFT code, 2 runs (71 atoms): 236 to 383 s each on 16 vCPUs (AMD EPYC)."]}